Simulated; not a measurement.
{"material": "amorphous Si₀.₈Ta₀.₂O₂.₁ on GaSb", "family": "amorphous insulators on silicon, germanium and other cubic channels", "design": {"channel": "GaSb", "host": "Si", "guest": "Ta", "share": 0.2, "nitrogen": 0}, "what": "one periodic stack of amorphous Si₀.₈Ta₀.₂O₂.₁ and GaSb(001), with two interfaces", "formula": "Ga48Ta10O117Sb40Si40", "method": "A stack is periodic, with two abrupt interfaces on GaSb(001), and has no native oxide, interlayer, hydrogen or fixed charge. Both of the channel's faces end in Ga. The insulator has just enough extra anions to take the electrons of the faces' cut bonds. The insulator was melted and quenched between the faces by the learned potential PET-MAD, with every mass set to 25 u, under restraints that keep the channel whole, its back bonds free of anions, the anions apart and the film unpolarised. Then r²SCAN relaxed it for up to about eight steps at one k-point, with the channel's inner planes held, and lined up the two sides by the potentials at their atoms. The insulator's edges are medians over 6 cells of the glass alone, which PET-MAD quenched and r²SCAN relaxed. They are from PBE0 with 1/ε∞ of exact exchange, in one snapshot of PET-MAD's zero-point and 300 K vibrations. The channel's edges are HSE06's at r²SCAN's lattice, with the valence edge raised as spin–orbit coupling raises r²SCAN's. The code is our DFT code, but for the channel's lattice and spin–orbit shift and the glass's ε∞, which are VASP's.", "check_against_measurements": {"summary": "This method failed its check, against internal photoemission from one group on 12 channels and photoemission from seven groups on silicon. Between channels, a change in the insulator's conduction edge over the channel's valence edge was 0.68 eV off (root mean square), where 0.5 was allowed and predicting no change gives 0.70. A change of insulator was 0.69 eV off for electrons, against 0.64, and 0.87 for holes, against 0.92. Without silica, both were about twice as far off as predicting no change. Against internal photoemission, the conduction edges of insulators other than silica lay 0.5 eV too low on silicon, on average, and 0.5 eV too high on germanium. Barriers for holes were 0.7 eV too high on average, and Al₂O₃'s and HfO₂'s on silicon 0.9 to 2.3 eV too high. Nine of the alloy channels weren't compared, SiGe among them. The channel's gap, which the barrier for electrons subtracts, is unchecked, as are the density, the permittivity and the bonds.", "properties": {}}, "caveats": ["The potential feels no long-range field, and it sets where the ions near the interface end up, and so the interface's dipole. Melting eight pairs again in r²SCAN moved their mean barriers by up to 0.7 eV, and the standard errors leave that out.", "A stack has a gap if r²SCAN gives it over 0.3 eV at its one k-point. The others are averaged in, and the mean is unsound if they are the majority.", "By our own rule, a cell is partly crystallised if its cations' strongest Bragg peak is over half a perfect crystal's. Glassy ones have 0.15 to 0.4 of it, and some lie between.", "The hybrid's gaps of these glasses can miss those of real films by about 2 eV either way. Silica's is 9.9 eV against a measured 8.9 (Afanas'ev and Stesmans, 2000)."], "this_stack": {"electron_barrier_ev": 2.877, "hole_barrier_ev": 4.856, "r2scan_gap_at_one_k_point_ev": 1.063}, "mean_of_all_stacks": {"electron_barrier_ev": 2.719, "hole_barrier_ev": 5.01, "percent_with_a_gap": 90.0}, "partly_crystallised": false, "strongest_bragg_peak_of_the_cations": 0.157, "mean_atom_of_the_channel_faces": {"bonds_to_insulator_anions": 2.0, "bonds_to_insulator_cations": 0.062, "bonds_along_the_face": 0.0, "share_with_under_four_bonds": 0.125}, "largest_force_left_ev_angstrom": 0.072, "quench_ps": 13.8, "structure_from_learned_potential": {"lattice_angstrom": [[12.272, 0.0, 0.0], [0.0, 12.272, 0.0], [0.0, 0.0, 32.647]], "sites_fractional": [["Ga", 0.9968, 0.0079, 0.4654], ["Ga", 0.2427, 0.2742, 0.47], ["Ga", 0.9908, 0.5025, 0.4518], ["Ga", 0.2623, 0.7992, 0.4875], ["Ga", 0.4766, 0.9983, 0.464], ["Ga", 0.7569, 0.2861, 0.4595], ["Ga", 0.5339, 0.5329, 0.4758], ["Ga", 0.7963, 0.8134, 0.4725], ["Sb", 0.1317, 0.3814, 0.4148], ["Sb", 0.3617, 0.1368, 0.422], ["Sb", 0.1359, 0.8821, 0.4265], ["Sb", 0.3766, 0.6424, 0.4333], ["Sb", 0.6102, 0.3904, 0.4199], ["Sb", 0.8735, 0.1361, 0.4204], ["Sb", 0.6311, 0.8857, 0.4247], ["Sb", 0.87, 0.6534, 0.4216], ["Ga", 0.0031, 0.2522, 0.3736], ["Ga", 0.2513, 0.0043, 0.3752], ["Ga", 0.0077, 0.7568, 0.3756], ["Ga", 0.2651, 0.5158, 0.3776], ["Ga", 0.4981, 0.2505, 0.3757], ["Ga", 0.752, 0.0041, 0.3753], ["Ga", 0.5011, 0.751, 0.3794], ["Ga", 0.7499, 0.507, 0.3763], ["Sb", 0.125, 0.125, 0.3289], ["Sb", 0.375, 0.375, 0.3289], ["Sb", 0.125, 0.625, 0.3289], ["Sb", 0.375, 0.875, 0.3289], ["Sb", 0.625, 0.125, 0.3289], ["Sb", 0.875, 0.375, 0.3289], ["Sb", 0.625, 0.625, 0.3289], ["Sb", 0.875, 0.875, 0.3289], ["Ga", 0.0, 0.0, 0.2819], ["Ga", 0.25, 0.25, 0.2819], ["Ga", 0.0, 0.5, 0.2819], ["Ga", 0.25, 0.75, 0.2819], ["Ga", 0.5, 0.0, 0.2819], ["Ga", 0.75, 0.25, 0.2819], ["Ga", 0.5, 0.5, 0.2819], ["Ga", 0.75, 0.75, 0.2819], ["Sb", 0.125, 0.375, 0.2349], ["Sb", 0.375, 0.125, 0.2349], ["Sb", 0.125, 0.875, 0.2349], ["Sb", 0.375, 0.625, 0.2349], ["Sb", 0.625, 0.375, 0.2349], ["Sb", 0.875, 0.125, 0.2349], ["Sb", 0.625, 0.875, 0.2349], ["Sb", 0.875, 0.625, 0.2349], ["Ga", 0.0, 0.25, 0.1879], ["Ga", 0.25, 0.0, 0.1879], ["Ga", 0.0, 0.75, 0.1879], ["Ga", 0.25, 0.5, 0.1879], ["Ga", 0.5, 0.25, 0.1879], ["Ga", 0.75, 0.0, 0.1879], ["Ga", 0.5, 0.75, 0.1879], ["Ga", 0.75, 0.5, 0.1879], ["Sb", 0.125, 0.125, 0.141], ["Sb", 0.375, 0.375, 0.141], ["Sb", 0.125, 0.625, 0.141], ["Sb", 0.375, 0.875, 0.141], ["Sb", 0.625, 0.125, 0.141], ["Sb", 0.875, 0.375, 0.141], ["Sb", 0.625, 0.625, 0.141], ["Sb", 0.875, 0.875, 0.141], ["Ga", 0.0045, 0.9929, 0.0919], ["Ga", 0.2454, 0.2544, 0.0929], ["Ga", 0.0004, 0.5018, 0.0931], ["Ga", 0.2488, 0.7465, 0.0941], ["Ga", 0.4944, 0.0037, 0.0948], ["Ga", 0.7514, 0.2549, 0.0941], ["Ga", 0.5088, 0.4915, 0.0986], ["Ga", 0.7637, 0.7341, 0.0931], ["Sb", 0.1049, 0.3597, 0.0469], ["Sb", 0.3652, 0.1192, 0.046], ["Sb", 0.1172, 0.8574, 0.0437], ["Sb", 0.3737, 0.6023, 0.0558], ["Sb", 0.6248, 0.3748, 0.0492], ["Sb", 0.8822, 0.1279, 0.044], ["Sb", 0.6219, 0.8665, 0.0533], ["Sb", 0.8936, 0.6287, 0.0423], ["Ga", 0.9818, 0.1723, 0.9742], ["Ga", 0.2678, 0.9592, 0.0004], ["Ga", 0.0337, 0.7628, 0.9735], ["Ga", 0.2433, 0.4814, 0.0046], ["Ga", 0.5114, 0.2339, 0.0053], ["Ga", 0.7011, 0.0366, 0.0175], ["Ga", 0.4691, 0.7572, 0.0157], ["Ga", 0.7498, 0.5037, 0.0035], ["O", 0.547, 0.0307, 0.723], ["O", 0.9896, 0.6972, 0.8741], ["O", 0.9709, 0.871, 0.6641], ["O", 0.2961, 0.0956, 0.8724], ["O", 0.4238, 0.1014, 0.5742], ["O", 0.4894, 0.7216, 0.9602], ["O", 0.0774, 0.4622, 0.8219], ["O", 0.0091, 0.0634, 0.5248], ["O", 0.7007, 0.8472, 0.856], ["O", 0.5301, 0.0915, 0.5017], ["O", 0.8191, 0.4361, 0.5437], ["Si", 0.8517, 0.2338, 0.842], ["Si", 0.5309, 0.4886, 0.7198], ["O", 0.2186, 0.5276, 0.8755], ["O", 0.1755, 0.8041, 0.5335], ["Si", 0.5525, 0.1025, 0.9089], ["Si", 0.9232, 0.8405, 0.6184], ["Si", 0.9662, 0.4359, 0.7971], ["Si", 0.4503, 0.9507, 0.7089], ["Si", 0.1506, 0.7652, 0.5804], ["O", 0.1416, 0.2628, 0.7239], ["O", 0.3088, 0.7598, 0.686], ["Si", 0.8143, 0.3857, 0.5893], ["O", 0.9884, 0.078, 0.9329], ["O", 0.0114, 0.4889, 0.5076], ["Ta", 0.3907, 0.7834, 0.6303], ["O", 0.0975, 0.833, 0.7364], ["Si", 0.7047, 0.8966, 0.9022], ["O", 0.6691, 0.6543, 0.5772], ["Si", 0.9454, 0.6079, 0.906], ["Si", 0.4337, 0.4121, 0.8076], ["O", 0.0201, 0.9088, 0.8846], ["O", 0.607, 0.123, 0.9931], ["Ta", 0.3024, 0.7268, 0.9455], ["O", 0.1418, 0.3317, 0.8866], ["O", 0.3969, 0.8866, 0.4988], ["Ta", 0.391, 0.1928, 0.8435], ["O", 0.2497, 0.7052, 0.768], ["Si", 0.1697, 0.8106, 0.7777], ["O", 0.6753, 0.4297, 0.893], ["O", 0.5328, 0.3431, 0.8305], ["Ta", 0.3715, 0.7165, 0.7321], ["O", 0.758, 0.95, 0.7858], ["O", 0.6442, 0.451, 0.6932], ["O", 0.8999, 0.8415, 0.8243], ["O", 0.867, 0.395, 0.4659], ["O", 0.1659, 0.6302, 0.5798], ["O", 0.4718, 0.3323, 0.9648], ["O", 0.2747, 0.244, 0.5843], ["O", 0.1559, 0.1927, 0.5032], ["Ta", 0.2153, 0.1384, 0.7053], ["O", 0.4671, 0.5088, 0.524], ["O", 0.883, 0.5369, 0.7919], ["O", 0.9512, 0.8808, 0.9627], ["O", 0.5244, 0.1338, 0.8616], ["O", 0.2259, 0.1779, 0.9403], ["O", 0.3996, 0.5233, 0.832], ["O", 0.7977, 0.7906, 0.6204], ["Si", 0.7721, 0.8404, 0.8135], ["O", 0.6607, 0.5681, 0.8355], ["O", 0.9386, 0.4175, 0.6045], ["O", 0.4553, 0.3105, 0.5547], ["O", 0.4303, 0.9176, 0.6613], ["O", 0.3159, 0.3772, 0.4972], ["O", 0.9117, 0.944, 0.5861], ["Si", 0.013, 0.2839, 0.728], ["O", 0.0711, 0.2076, 0.5817], ["O", 0.6375, 0.1997, 0.9224], ["O", 0.8656, 0.2493, 0.8923], ["O", 0.7406, 0.114, 0.728], ["O", 0.4642, 0.839, 0.737], ["O", 0.2617, 0.3791, 0.9525], ["Si", 0.3859, 0.4132, 0.5366], ["O", 0.7479, 0.7271, 0.7895], ["Ta", 0.7393, 0.3105, 0.9174], ["Si", 0.8996, 0.9913, 0.541], ["O", 0.2675, 0.5977, 0.9686], ["O", 0.9815, 0.3137, 0.6806], ["Ta", 0.2325, 0.5353, 0.615], ["Si", 0.6141, 0.6925, 0.9465], ["O", 0.1924, 0.0998, 0.7642], ["O", 0.3503, 0.6842, 0.891], ["O", 0.3843, 0.0869, 0.7995], ["O", 0.7057, 0.4048, 0.7835], ["O", 0.685, 0.8027, 0.9367], ["O", 0.7152, 0.2538, 0.5107], ["Si", 0.736, 0.1847, 0.5511], ["O", 0.7011, 0.6313, 0.6568], ["O", 0.7673, 0.7613, 0.522], ["O", 0.1628, 0.7735, 0.9409], ["O", 0.9372, 0.967, 0.7344], ["O", 0.7794, 0.3761, 0.9653], ["Si", 0.6422, 0.3062, 0.8048], ["O", 0.4449, 0.5961, 0.7139], ["O", 0.603, 0.205, 0.7757], ["O", 0.8638, 0.5062, 0.6759], ["Si", 0.6932, 0.5582, 0.8828], ["O", 0.6694, 0.6128, 0.979], ["O", 0.2599, 0.9036, 0.7891], ["Si", 0.0547, 0.192, 0.5334], ["Si", 0.1658, 0.293, 0.9334], ["O", 0.411, 0.4887, 0.9117], ["O", 0.8745, 0.12, 0.8193], ["O", 0.055, 0.293, 0.9593], ["Si", 0.3069, 0.0849, 0.9222], ["O", 0.4817, 0.4364, 0.7634], ["Si", 0.1671, 0.2536, 0.6114], ["Si", 0.6653, 0.6807, 0.5286], ["O", 0.8018, 0.0749, 0.5384], ["O", 0.8161, 0.5886, 0.8953], ["O", 0.0226, 0.7746, 0.5954], ["O", 0.9972, 0.3989, 0.7512], ["O", 0.6086, 0.985, 0.91], ["Si", 0.9468, 0.9562, 0.9227], ["O", 0.0091, 0.4944, 0.8967], ["O", 0.1784, 0.1764, 0.6501], ["O", 0.9149, 0.3328, 0.8212], ["Si", 0.4553, 0.2783, 0.6807], ["O", 0.9658, 0.6426, 0.9524], ["Si", 0.1117, 0.4537, 0.8696], ["Si", 0.6797, 0.7183, 0.6208], ["O", 0.5522, 0.7468, 0.517], ["Si", 0.7316, 0.5055, 0.6632], ["Si", 0.4042, 0.2268, 0.5879], ["O", 0.4508, 0.2537, 0.6322], ["Si", 0.0043, 0.8121, 0.8513], ["O", 0.5702, 0.228, 0.6969], ["O", 0.7201, 0.2556, 0.841], ["O", 0.8185, 0.9603, 0.9085], ["O", 0.3772, 0.2879, 0.8919], ["O", 0.1485, 0.3819, 0.6247], ["O", 0.5525, 0.9368, 0.5547], ["O", 0.9589, 0.2763, 0.5212], ["Ta", 0.85, 0.064, 0.7634], ["O", 0.3415, 0.8225, 0.993], ["O", 0.1198, 0.0129, 0.693], ["Ta", 0.7284, 0.5702, 0.7851], ["O", 0.3416, 0.3162, 0.8101], ["O", 0.1025, 0.7948, 0.8191], ["O", 0.1104, 0.5542, 0.6573], ["O", 0.2361, 0.8138, 0.6138], ["O", 0.665, 0.5862, 0.4943], ["Ta", 0.9973, 0.4491, 0.6552], ["Si", 0.3468, 0.5568, 0.8763], ["O", 0.7286, 0.4397, 0.6198], ["Si", 0.0349, 0.9189, 0.7052], ["O", 0.5556, 0.7647, 0.6301], ["O", 0.4029, 0.7929, 0.5721], ["O", 0.6012, 0.6311, 0.9032], ["O", 0.621, 0.5795, 0.7462], ["O", 0.3537, 0.2098, 0.7009], ["Si", 0.5337, 0.0676, 0.5501], ["Si", 0.3885, 0.3689, 0.9304], ["O", 0.3482, 0.6243, 0.6306], ["O", 0.7974, 0.2557, 0.5863], ["O", 0.4374, 0.1023, 0.9338], ["O", 0.8994, 0.9165, 0.4979], ["Si", 0.9159, 0.4003, 0.5131], ["O", 0.3079, 0.4585, 0.5743], ["O", 0.3355, 0.0065, 0.7252], ["Si", 0.6114, 0.1447, 0.7311], ["O", 0.9426, 0.1858, 0.7458], ["Si", 0.2933, 0.023, 0.774], ["Si", 0.4777, 0.8401, 0.5365], ["O", 0.4508, 0.4063, 0.6898], ["O", 0.2699, 0.9743, 0.9439], ["O", 0.6273, 0.1377, 0.5723]]}, "structure_after_r2scan": {"lattice_angstrom": [[12.272, 0.0, 0.0], [0.0, 12.272, 0.0], [0.0, 0.0, 32.647]], "sites_fractional": [["Ga", 0.9937, 0.0007, 0.4636], ["Ga", 0.2374, 0.268, 0.4687], ["Ga", 0.9876, 0.4978, 0.4531], ["Ga", 0.2623, 0.7893, 0.485], ["Ga", 0.4752, 0.9908, 0.4631], ["Ga", 0.7534, 0.2765, 0.4594], ["Ga", 0.5332, 0.5251, 0.4743], ["Ga", 0.7939, 0.8023, 0.4713], ["Sb", 0.1285, 0.3807, 0.415], ["Sb", 0.3604, 0.1322, 0.4228], ["Sb", 0.1362, 0.8792, 0.426], ["Sb", 0.3766, 0.6375, 0.4336], ["Sb", 0.6099, 0.384, 0.4196], ["Sb", 0.8724, 0.1316, 0.42], ["Sb", 0.63, 0.8807, 0.4248], ["Sb", 0.8711, 0.648, 0.421], ["Ga", 0.0014, 0.2508, 0.3734], ["Ga", 0.2502, 0.0034, 0.3746], ["Ga", 0.0069, 0.7556, 0.3752], ["Ga", 0.263, 0.5139, 0.3772], ["Ga", 0.4952, 0.2472, 0.3753], ["Ga", 0.7489, 0.0007, 0.3749], ["Ga", 0.4994, 0.7491, 0.379], ["Ga", 0.748, 0.5037, 0.3761], ["Sb", 0.125, 0.125, 0.3289], ["Sb", 0.375, 0.375, 0.3289], ["Sb", 0.125, 0.625, 0.3289], ["Sb", 0.375, 0.875, 0.3289], ["Sb", 0.625, 0.125, 0.3289], ["Sb", 0.875, 0.375, 0.3289], ["Sb", 0.625, 0.625, 0.3289], ["Sb", 0.875, 0.875, 0.3289], ["Ga", 0.0, 0.0, 0.2819], ["Ga", 0.25, 0.25, 0.2819], ["Ga", 0.0, 0.5, 0.2819], ["Ga", 0.25, 0.75, 0.2819], ["Ga", 0.5, 0.0, 0.2819], ["Ga", 0.75, 0.25, 0.2819], ["Ga", 0.5, 0.5, 0.2819], ["Ga", 0.75, 0.75, 0.2819], ["Sb", 0.125, 0.375, 0.2349], ["Sb", 0.375, 0.125, 0.2349], ["Sb", 0.125, 0.875, 0.2349], ["Sb", 0.375, 0.625, 0.2349], ["Sb", 0.625, 0.375, 0.2349], ["Sb", 0.875, 0.125, 0.2349], ["Sb", 0.625, 0.875, 0.2349], ["Sb", 0.875, 0.625, 0.2349], ["Ga", 0.0, 0.25, 0.1879], ["Ga", 0.25, 0.0, 0.1879], ["Ga", 0.0, 0.75, 0.1879], ["Ga", 0.25, 0.5, 0.1879], ["Ga", 0.5, 0.25, 0.1879], ["Ga", 0.75, 0.0, 0.1879], ["Ga", 0.5, 0.75, 0.1879], ["Ga", 0.75, 0.5, 0.1879], ["Sb", 0.125, 0.125, 0.141], ["Sb", 0.375, 0.375, 0.141], ["Sb", 0.125, 0.625, 0.141], ["Sb", 0.375, 0.875, 0.141], ["Sb", 0.625, 0.125, 0.141], ["Sb", 0.875, 0.375, 0.141], ["Sb", 0.625, 0.625, 0.141], ["Sb", 0.875, 0.875, 0.141], ["Ga", 0.0076, 0.9903, 0.0925], ["Ga", 0.2474, 0.2505, 0.0921], ["Ga", 0.0036, 0.4988, 0.093], ["Ga", 0.249, 0.7465, 0.0946], ["Ga", 0.4964, 0.0006, 0.094], ["Ga", 0.753, 0.2534, 0.0939], ["Ga", 0.5111, 0.4893, 0.0989], ["Ga", 0.7636, 0.7344, 0.0923], ["Sb", 0.1017, 0.3525, 0.0462], ["Sb", 0.3645, 0.1111, 0.0438], ["Sb", 0.1161, 0.8533, 0.0438], ["Sb", 0.3736, 0.5996, 0.0566], ["Sb", 0.6224, 0.3693, 0.049], ["Sb", 0.8855, 0.123, 0.0442], ["Sb", 0.6199, 0.8604, 0.0508], ["Sb", 0.8925, 0.622, 0.0411], ["Ga", 0.979, 0.1513, 0.9726], ["Ga", 0.2668, 0.9474, 0.999], ["Ga", 0.0219, 0.7463, 0.9768], ["Ga", 0.2426, 0.4781, 0.0081], ["Ga", 0.5122, 0.2262, 0.005], ["Ga", 0.7047, 0.0311, 0.0181], ["Ga", 0.4697, 0.7473, 0.0137], ["Ga", 0.7459, 0.4954, 0.0033], ["O", 0.5432, 0.0138, 0.7199], ["O", 0.9733, 0.6773, 0.8696], ["O", 0.9704, 0.854, 0.6611], ["O", 0.2908, 0.0804, 0.8709], ["O", 0.4188, 0.088, 0.574], ["O", 0.4867, 0.7103, 0.9581], ["O", 0.0689, 0.4404, 0.8213], ["O", 0.0029, 0.0552, 0.5233], ["O", 0.6958, 0.8334, 0.8503], ["O", 0.5278, 0.0802, 0.5022], ["O", 0.8092, 0.4257, 0.5432], ["Si", 0.8416, 0.2128, 0.8375], ["Si", 0.5257, 0.4749, 0.7194], ["O", 0.212, 0.5107, 0.8734], ["O", 0.1735, 0.7904, 0.5307], ["Si", 0.547, 0.0836, 0.9047], ["Si", 0.9213, 0.8257, 0.6152], ["Si", 0.9597, 0.4166, 0.795], ["Si", 0.4461, 0.9334, 0.7065], ["Si", 0.1479, 0.7506, 0.5771], ["O", 0.1406, 0.247, 0.7203], ["O", 0.3064, 0.7456, 0.6839], ["Si", 0.8075, 0.3733, 0.5883], ["O", 0.981, 0.0593, 0.9304], ["O", 0.0038, 0.4812, 0.5092], ["Ta", 0.387, 0.7686, 0.6274], ["O", 0.0957, 0.8189, 0.7337], ["Si", 0.7007, 0.8779, 0.8973], ["O", 0.6676, 0.6407, 0.5753], ["Si", 0.9405, 0.5903, 0.9045], ["Si", 0.4224, 0.3973, 0.8063], ["O", 0.0181, 0.8845, 0.8838], ["O", 0.62, 0.127, 0.9942], ["Ta", 0.2964, 0.7159, 0.9452], ["O", 0.1385, 0.3134, 0.8861], ["O", 0.3951, 0.8773, 0.4976], ["Ta", 0.3832, 0.1794, 0.8416], ["O", 0.2478, 0.6912, 0.7655], ["Si", 0.1657, 0.7944, 0.7753], ["O", 0.6772, 0.4028, 0.8839], ["O", 0.5204, 0.3194, 0.8267], ["Ta", 0.3697, 0.6987, 0.7292], ["O", 0.7544, 0.9347, 0.7804], ["O", 0.6451, 0.4422, 0.695], ["O", 0.8974, 0.8328, 0.8213], ["O", 0.8612, 0.3888, 0.4656], ["O", 0.1638, 0.6154, 0.5768], ["O", 0.4718, 0.32, 0.963], ["O", 0.2648, 0.2294, 0.5779], ["O", 0.1471, 0.1877, 0.5013], ["Ta", 0.214, 0.1222, 0.7017], ["O", 0.4697, 0.4965, 0.523], ["O", 0.8762, 0.5174, 0.7896], ["O", 0.9449, 0.866, 0.9623], ["O", 0.5157, 0.1136, 0.8578], ["O", 0.225, 0.1593, 0.9398], ["O", 0.3955, 0.5083, 0.832], ["O", 0.7959, 0.7762, 0.6185], ["Si", 0.7704, 0.8271, 0.8088], ["O", 0.6638, 0.5678, 0.8355], ["O", 0.9323, 0.4058, 0.603], ["O", 0.4493, 0.2944, 0.5503], ["O", 0.4251, 0.9029, 0.6588], ["O", 0.3107, 0.3736, 0.495], ["O", 0.9106, 0.9303, 0.5836], ["Si", 0.0121, 0.269, 0.7248], ["O", 0.062, 0.1944, 0.5805], ["O", 0.6284, 0.1823, 0.9189], ["O", 0.8526, 0.2283, 0.8879], ["O", 0.7366, 0.1019, 0.7254], ["O", 0.4613, 0.8218, 0.7343], ["O", 0.2586, 0.3607, 0.9519], ["Si", 0.3851, 0.4026, 0.5339], ["O", 0.7493, 0.7137, 0.7846], ["Ta", 0.7324, 0.2919, 0.9158], ["Si", 0.8955, 0.9802, 0.5389], ["O", 0.2709, 0.5851, 0.9689], ["O", 0.9791, 0.301, 0.6778], ["Ta", 0.23, 0.5212, 0.6121], ["Si", 0.6101, 0.6742, 0.9454], ["O", 0.1843, 0.0829, 0.7601], ["O", 0.3412, 0.6691, 0.8905], ["O", 0.374, 0.0751, 0.7971], ["O", 0.6924, 0.3945, 0.7837], ["O", 0.6797, 0.7794, 0.9294], ["O", 0.7091, 0.2417, 0.5103], ["Si", 0.7305, 0.172, 0.5505], ["O", 0.6979, 0.6186, 0.6553], ["O", 0.766, 0.7534, 0.5216], ["O", 0.1548, 0.7563, 0.945], ["O", 0.9363, 0.9528, 0.7304], ["O", 0.7686, 0.3662, 0.9621], ["Si", 0.6309, 0.2884, 0.8001], ["O", 0.442, 0.58, 0.7083], ["O", 0.5873, 0.1998, 0.7665], ["O", 0.8612, 0.4932, 0.6748], ["Si", 0.691, 0.535, 0.8818], ["O", 0.6671, 0.612, 0.9827], ["O", 0.2514, 0.8903, 0.7883], ["Si", 0.0466, 0.1836, 0.5317], ["Si", 0.1647, 0.275, 0.933], ["O", 0.4031, 0.4727, 0.9108], ["O", 0.8755, 0.1003, 0.8154], ["O", 0.0533, 0.2717, 0.9585], ["Si", 0.3038, 0.0664, 0.9204], ["O", 0.4677, 0.4261, 0.7622], ["Si", 0.1621, 0.2404, 0.6077], ["Si", 0.6648, 0.6712, 0.527], ["O", 0.7958, 0.0617, 0.5382], ["O", 0.8109, 0.5641, 0.8975], ["O", 0.0199, 0.7592, 0.5922], ["O", 0.9969, 0.3818, 0.7495], ["O", 0.607, 0.9679, 0.9062], ["Si", 0.9426, 0.9353, 0.9208], ["O", 0.0058, 0.4775, 0.8961], ["O", 0.1813, 0.1644, 0.6467], ["O", 0.9029, 0.3146, 0.8177], ["Si", 0.4524, 0.2608, 0.6767], ["O", 0.9622, 0.629, 0.9501], ["Si", 0.1065, 0.4344, 0.8687], ["Si", 0.6772, 0.7047, 0.6187], ["O", 0.5519, 0.7377, 0.5154], ["Si", 0.7289, 0.4933, 0.6627], ["Si", 0.394, 0.2148, 0.5837], ["O", 0.4309, 0.2512, 0.6284], ["Si", 0.9984, 0.7931, 0.8486], ["O", 0.5692, 0.2028, 0.6867], ["O", 0.7106, 0.2244, 0.8318], ["O", 0.8162, 0.9369, 0.9048], ["O", 0.3753, 0.2705, 0.8911], ["O", 0.1442, 0.3684, 0.6212], ["O", 0.5474, 0.9242, 0.5552], ["O", 0.9502, 0.268, 0.5208], ["Ta", 0.8483, 0.0488, 0.7594], ["O", 0.3393, 0.8103, 0.9926], ["O", 0.1189, 0.9969, 0.6884], ["Ta", 0.7226, 0.5578, 0.7836], ["O", 0.3277, 0.3044, 0.8098], ["O", 0.0965, 0.7733, 0.8162], ["O", 0.1089, 0.5404, 0.6548], ["O", 0.2327, 0.7987, 0.6112], ["O", 0.6653, 0.5779, 0.4924], ["Ta", 0.9944, 0.437, 0.6529], ["Si", 0.3396, 0.5419, 0.8759], ["O", 0.7226, 0.4251, 0.62], ["Si", 0.0341, 0.9035, 0.7015], ["O", 0.5526, 0.7508, 0.628], ["O", 0.3993, 0.776, 0.5692], ["O", 0.5968, 0.5912, 0.9075], ["O", 0.6066, 0.5683, 0.7482], ["O", 0.3551, 0.1904, 0.699], ["Si", 0.5299, 0.0549, 0.5502], ["Si", 0.3835, 0.3528, 0.9296], ["O", 0.3445, 0.6114, 0.6283], ["O", 0.7926, 0.2432, 0.5856], ["O", 0.4351, 0.0802, 0.9315], ["O", 0.896, 0.9076, 0.4957], ["Si", 0.908, 0.3926, 0.5127], ["O", 0.3094, 0.4451, 0.5727], ["O", 0.3313, 0.9883, 0.7236], ["Si", 0.6068, 0.1294, 0.7248], ["O", 0.9408, 0.171, 0.7419], ["Si", 0.2854, 0.0081, 0.7717], ["Si", 0.475, 0.8287, 0.5348], ["O", 0.4542, 0.3861, 0.6894], ["O", 0.2666, 0.9551, 0.9418], ["O", 0.6228, 0.1254, 0.5728]]}, "definitions": "The barrier for holes is the channel's valence edge less the insulator's, and that for electrons is the insulator's conduction edge less the channel's. By our own rule, the glass's valence edge passes over one filled level for every 20 anions, which in oxides usually puts it 0.2 to 0.7 eV under the highest, and with nitrogen can put it further. Its conduction edge passes over up to as many empty levels that are spread over fewer than ten atoms.", "run_times": ["r²SCAN and HSE06 on the channel's crystal in our DFT code (8 atoms): 64 s on 16 vCPUs (AMD EPYC).", "melt, quench and vibrations of the glass with PET-MAD, 6 runs (124 atoms): 1,035 to 2,204 s each on 4 vCPUs (AMD EPYC, Intel Xeon).", "r²SCAN relaxation of the glass in our DFT code, 6 runs (124 atoms): 179 to 843 s each on 16 vCPUs (AMD EPYC).", "levels of the glass in our DFT code, once with HSE06 and twice with dielectric-dependent PBE0, 6 runs (124 atoms): 319 to 1,192 s each on 16 vCPUs (AMD EPYC, Intel Xeon).", "melt and quench of the insulator on the channel with PET-MAD, 10 runs (255 atoms): 961 to 4,937 s each on 16 vCPUs (AMD EPYC, Intel Xeon).", "r²SCAN relaxation of the stack in our DFT code, 10 runs (255 atoms): 377 to 817 s each on 16 vCPUs (AMD EPYC, Intel Xeon)."]}